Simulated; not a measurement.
{"formula": "BaAu2Zn", "space_group": "R-3m", "property": "plasma frequency and Fermi velocity", "method": {"name": "r²SCAN", "program": "The DFT code and BoltzTraP2 26.3.1", "known_error": "In our tests on 28 metals, its plasma frequencies missed the measured ones by 13% in the median and were mostly too high, most of all in the magnets Fe and FeSn, at 1.7 and 2.6 times the measured."}, "notes": ["BoltzTraP2 interpolated the bands from 550 irreducible k-points. The sums over the Fermi surface are at 300 K, without spin–orbit coupling. The plasma frequency is Drude's, unscreened. All electrons are taken to have one mean free path λ, which isn't calculated. Correlations that make electrons heavier are left out."], "structure": {"cell": {"a": 4.578, "c": 16.792}, "sites": [["Ba", "3a", 0, 0, 0], ["Au", "6c", 0, 0, 0.2026], ["Zn", "3b", 0, 0, 0.5]], "relaxed_in": "r²SCAN", "starting_structure": "a calculated one from the Alexandria database"}, "values": {"plasma_frequency_eV": 5.23, "rms_fermi_velocity_1e5_m_per_s": 7.79, "resistivity_times_mean_free_path_1e-16_ohm_m2": 15.5, "lowest_plasma_frequency_eV": 3.09, "highest_plasma_frequency_eV": 6.02, "resistivity_times_mean_free_path_along_best_axis_1e-16_ohm_m2": 12.4, "resistivity_times_mean_free_path_along_worst_axis_1e-16_ohm_m2": 30.3}, "ground_state": {"method": "r²SCAN", "program": "dft", "energy_above_hull_meV_per_atom": 46, "magnetic_order": "none"}, "notes_on_the_results": {"notes": ["The plasma frequency is 6.02 eV in the ab plane and 3.09 along c, with a root mean square of 5.23. On their own k-mesh, these sums have 0.44 states per eV and atom at the Fermi level.", "The resistivity times λ is 12.4 × 10⁻¹⁶ Ω m² in the ab plane and 30.3 along c, with a harmonic mean of 15.5."]}, "run_times": {"this_property": ["r²SCAN single point with band energies, 4 runs (4 atoms, 500 k-points): from 11 s (bands at 208 k-points) to 20 s (bands at 320 k-points) on 4 vCPUs (AMD EPYC), summing to 62 s.", "r²SCAN single point with band energies (4 atoms, 500 k-points, bands at 550 k-points): 6 s on 16 vCPUs (AMD EPYC).", "BoltzTraP2, band interpolation and Boltzmann transport, 3 runs (4 atoms, 3 bands): from 9 s (80 irreducible k-points) to 10 s (550 irreducible k-points) on 4 vCPUs (AMD EPYC), summing to 28 s.", "Together these used 7.6 vCPU-minutes."]}}